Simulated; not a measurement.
{"material": "amorphous Y₀.₆Al₀.₄O₁.₅ on GaN", "family": "amorphous insulators on GaN and silicon carbide", "design": {"channel": "GaN", "host": "Y", "guest": "Al", "share": 0.4, "nitrogen": 0}, "what": "one periodic stack of amorphous Y₀.₆Al₀.₄O₁.₅ and GaN(0001), with two interfaces", "formula": "Al18Ga120Y26H18N120O75", "method": "Quenched from the melt with the learned potential PET-MAD, and partly relaxed in r²SCAN with the channel's inner planes held. The barriers use this stack's line-up, HSE06 edges for the channel, and dielectric-dependent PBE0 edges for the vibrating glass. The channel is two mirrored halves, whose backs are capped with hydrogen and face each other across a gap.", "check_against_measurements": {"summary": "Barriers for holes were compared with 18 photoemission values from three groups, mostly of simple oxides on GaN. A change of insulator within one group's values was 0.63 eV off, against 1.03 eV for predicting no change, but among the metal oxides alone it was hardly better than predicting no change. Barriers for electrons failed the same check (1.6 eV off, no better than no change), and oxynitrides, the interface's own dipole and the other properties are unchecked.", "properties": {"barrier for holes": {"bar": "missed, with an error in a change of 0.63 eV, where 0.5 was allowed and predicting no change gives 1.03", "least_change_taken_as_resolved": "0.65 eV"}}, "failed": {"barrier for electrons": "an error in a change of 1.63 eV, against a bar of 0.50 and 1.60 for predicting no change"}}, "known_limit": "Against 12 measured cases on GaN and SiC, ten of this method's conduction edges were within about 0.8 eV, as often high as low. MgO's was about 3 eV too low, and that of an oxide of Al and Ti 1.5 eV too high. So a change in the barrier for electrons between insulators was no better than predicting none.", "caveats": ["By our own rule, a cell is partly crystallised if its cations' strongest Bragg peak is over half a perfect crystal's. Glassy ones have 0.15 to 0.4 of it, and some lie between.", "The hybrid's gaps of these glasses can miss those of real films by about 2 eV either way. Silica's is 9.9 eV against a measured 8.9 (Afanas'ev and Stesmans, 2000), and MgO's barriers on GaN are 2.3 eV for holes and 0.1 for electrons, against a measured 1.2 and 2.8 (Supardan and colleagues, 2019)."], "quench_ps": 13.8, "partly_crystallised": false, "strongest_bragg_peak_of_the_cations": 0.196, "barriers_ev": {"electrons": 2.079, "holes": 0.973}, "r2scan_gap_at_one_k_point_ev": 1.989, "largest_force_left_ev_angstrom": 0.057, "structure_from_learned_potential": {"lattice_angstrom": [[9.567, 5.524, 0.0], [-9.567, 5.524, 0.0], [0.0, 0.0, 46.999]], "sites_fractional": [["Ga", 0.0141, 0.5043, 0.5955], ["Ga", 0.1732, 0.8348, 0.5953], ["Ga", 0.0028, 0.001, 0.5951], ["Ga", 0.1697, 0.3284, 0.5989], ["Ga", 0.3412, 0.6669, 0.5986], ["Ga", 0.3379, 0.1671, 0.5986], ["Ga", 0.5051, 0.4995, 0.5978], ["Ga", 0.6736, 0.8342, 0.5986], ["Ga", 0.5066, 0.0043, 0.5987], ["Ga", 0.6689, 0.3337, 0.5958], ["Ga", 0.8393, 0.6655, 0.5963], ["Ga", 0.8405, 0.1748, 0.5963], ["N", 0.1784, 0.6717, 0.5825], ["N", 0.3407, 0.0032, 0.5841], ["N", 0.1728, 0.1656, 0.5834], ["N", 0.3365, 0.498, 0.5844], ["N", 0.5069, 0.8366, 0.5851], ["N", 0.5013, 0.3327, 0.5834], ["N", 0.6721, 0.6676, 0.5839], ["N", 0.8359, 0.0028, 0.5837], ["N", 0.6696, 0.1675, 0.5827], ["N", 0.8399, 0.4994, 0.5836], ["N", 0.0038, 0.8328, 0.5825], ["N", 0.0097, 0.3353, 0.5828], ["Ga", 0.1688, 0.6675, 0.5414], ["Ga", 0.335, 0.0012, 0.5421], ["Ga", 0.1682, 0.1673, 0.5419], ["Ga", 0.3333, 0.4995, 0.5426], ["Ga", 0.5006, 0.8339, 0.5428], ["Ga", 0.4995, 0.3331, 0.5419], ["Ga", 0.667, 0.6669, 0.5421], ["Ga", 0.833, 0.0001, 0.5419], ["Ga", 0.6666, 0.1663, 0.5417], ["Ga", 0.8341, 0.4998, 0.5417], ["Ga", 0.0003, 0.833, 0.5413], ["Ga", 0.0017, 0.3332, 0.5416], ["N", 0.0, 0.5, 0.5281], ["N", 0.1667, 0.8333, 0.5281], ["N", 0.0, 0.0, 0.5281], ["N", 0.1667, 0.3333, 0.5281], ["N", 0.3333, 0.6667, 0.5281], ["N", 0.3333, 0.1667, 0.5281], ["N", 0.5, 0.5, 0.5281], ["N", 0.6667, 0.8333, 0.5281], ["N", 0.5, 0.0, 0.5281], ["N", 0.6667, 0.3333, 0.5281], ["N", 0.8333, 0.6667, 0.5281], ["N", 0.8333, 0.1667, 0.5281], ["Ga", 0.0, 0.5, 0.4865], ["Ga", 0.1667, 0.8333, 0.4865], ["Ga", 0.0, 0.0, 0.4865], ["Ga", 0.1667, 0.3333, 0.4865], ["Ga", 0.3333, 0.6667, 0.4865], ["Ga", 0.3333, 0.1667, 0.4865], ["Ga", 0.5, 0.5, 0.4865], ["Ga", 0.6667, 0.8333, 0.4865], ["Ga", 0.5, 0.0, 0.4865], ["Ga", 0.6667, 0.3333, 0.4865], ["Ga", 0.8333, 0.6667, 0.4865], ["Ga", 0.8333, 0.1667, 0.4865], ["N", 0.1667, 0.6667, 0.4728], ["N", 0.3333, 1.0, 0.4728], ["N", 0.1667, 0.1667, 0.4728], ["N", 0.3333, 0.5, 0.4728], ["N", 0.5, 0.8333, 0.4728], ["N", 0.5, 0.3333, 0.4728], ["N", 0.6667, 0.6667, 0.4728], ["N", 0.8333, 1.0, 0.4728], ["N", 0.6667, 0.1667, 0.4728], ["N", 0.8333, 0.5, 0.4728], ["N", 0.0, 0.8333, 0.4728], ["N", 1.0, 0.3333, 0.4728], ["Ga", 0.1667, 0.6667, 0.4312], ["Ga", 0.3333, 1.0, 0.4312], ["Ga", 0.1667, 0.1667, 0.4312], ["Ga", 0.3333, 0.5, 0.4312], ["Ga", 0.5, 0.8333, 0.4312], ["Ga", 0.5, 0.3333, 0.4312], ["Ga", 0.6667, 0.6667, 0.4312], ["Ga", 0.8333, 1.0, 0.4312], ["Ga", 0.6667, 0.1667, 0.4312], ["Ga", 0.8333, 0.5, 0.4312], ["Ga", 0.0, 0.8333, 0.4312], ["Ga", 1.0, 0.3333, 0.4312], ["N", 0.0, 0.5, 0.4176], ["N", 0.1667, 0.8333, 0.4176], ["N", 0.0, 0.0, 0.4176], ["N", 0.1667, 0.3333, 0.4176], ["N", 0.3333, 0.6667, 0.4176], ["N", 0.3333, 0.1667, 0.4176], ["N", 0.5, 0.5, 0.4176], ["N", 0.6667, 0.8333, 0.4176], ["N", 0.5, 0.0, 0.4176], ["N", 0.6667, 0.3333, 0.4176], ["N", 0.8333, 0.6667, 0.4176], ["N", 0.8333, 0.1667, 0.4176], ["Ga", 0.0, 0.5, 0.3759], ["Ga", 0.1667, 0.8333, 0.3759], ["Ga", 0.0, 0.0, 0.3759], ["Ga", 0.1667, 0.3333, 0.3759], ["Ga", 0.3333, 0.6667, 0.3759], ["Ga", 0.3333, 0.1667, 0.3759], ["Ga", 0.5, 0.5, 0.3759], ["Ga", 0.6667, 0.8333, 0.3759], ["Ga", 0.5, 0.0, 0.3759], ["Ga", 0.6667, 0.3333, 0.3759], ["Ga", 0.8333, 0.6667, 0.3759], ["Ga", 0.8333, 0.1667, 0.3759], ["N", 0.1667, 0.6667, 0.3623], ["N", 0.3333, 1.0, 0.3623], ["N", 0.1667, 0.1667, 0.3623], ["N", 0.3333, 0.5, 0.3623], ["N", 0.5, 0.8333, 0.3623], ["N", 0.5, 0.3333, 0.3623], ["N", 0.6667, 0.6667, 0.3623], ["N", 0.8333, 1.0, 0.3623], ["N", 0.6667, 0.1667, 0.3623], ["N", 0.8333, 0.5, 0.3623], ["N", 0.0, 0.8333, 0.3623], ["N", 1.0, 0.3333, 0.3623], ["H", 0.3333, 1.0, 0.3406], ["H", 0.1667, 0.1667, 0.3406], ["H", 0.3333, 0.5, 0.3406], ["H", 0.5, 0.8333, 0.3406], ["H", 0.6667, 0.6667, 0.3406], ["H", 0.6667, 0.1667, 0.3406], ["H", 0.8333, 0.5, 0.3406], ["H", 0.0, 0.8333, 0.3406], ["H", 1.0, 0.3333, 0.3406], ["Ga", 0.997, 0.4978, 0.0009], ["Ga", 0.1676, 0.8324, 0.9995], ["Ga", 0.9992, 0.9999, 0.9987], ["Ga", 0.1665, 0.3298, 0.0039], ["Ga", 0.3309, 0.6647, 0.0084], ["Ga", 0.3355, 0.1639, 0.0012], ["Ga", 0.5071, 0.5009, 0.9999], ["Ga", 0.669, 0.8367, 0.9991], ["Ga", 0.4957, 0.0006, 0.9996], ["Ga", 0.6627, 0.3319, 0.9966], ["Ga", 0.8354, 0.6658, 0.999], ["Ga", 0.8336, 0.1679, 0.0013], ["N", 0.1636, 0.6639, 0.0147], ["N", 0.3299, 0.9956, 0.0149], ["N", 0.167, 0.1626, 0.0144], ["N", 0.338, 0.5003, 0.0142], ["N", 0.4992, 0.8336, 0.0132], ["N", 0.5023, 0.3344, 0.0142], ["N", 0.6699, 0.6708, 0.013], ["N", 0.8319, 0.0009, 0.0143], ["N", 0.6646, 0.1669, 0.0123], ["N", 0.8295, 0.4952, 0.0133], ["N", 0.001, 0.8325, 0.0127], ["N", 0.9996, 0.3334, 0.0151], ["Ga", 0.1641, 0.6665, 0.0565], ["Ga", 0.3326, 0.9993, 0.0556], ["Ga", 0.1664, 0.1645, 0.0556], ["Ga", 0.3347, 0.4985, 0.0565], ["Ga", 0.5027, 0.836, 0.0558], ["Ga", 0.5012, 0.3334, 0.0552], ["Ga", 0.6678, 0.6676, 0.0547], ["Ga", 0.8338, 0.0003, 0.0552], ["Ga", 0.6665, 0.1679, 0.0545], ["Ga", 0.8315, 0.4987, 0.0547], ["Ga", 0.9999, 0.8334, 0.0545], ["Ga", 0.9993, 0.3333, 0.0561], ["N", 0.0, 0.5, 0.0689], ["N", 0.1667, 0.8333, 0.0689], ["N", 0.0, 0.0, 0.0689], ["N", 0.1667, 0.3333, 0.0689], ["N", 0.3333, 0.6667, 0.0689], ["N", 0.3333, 0.1667, 0.0689], ["N", 0.5, 0.5, 0.0689], ["N", 0.6667, 0.8333, 0.0689], ["N", 0.5, 0.0, 0.0689], ["N", 0.6667, 0.3333, 0.0689], ["N", 0.8333, 0.6667, 0.0689], ["N", 0.8333, 0.1667, 0.0689], ["Ga", 0.0, 0.5, 0.1105], ["Ga", 0.1667, 0.8333, 0.1105], ["Ga", 0.0, 0.0, 0.1105], ["Ga", 0.1667, 0.3333, 0.1105], ["Ga", 0.3333, 0.6667, 0.1105], ["Ga", 0.3333, 0.1667, 0.1105], ["Ga", 0.5, 0.5, 0.1105], ["Ga", 0.6667, 0.8333, 0.1105], ["Ga", 0.5, 0.0, 0.1105], ["Ga", 0.6667, 0.3333, 0.1105], ["Ga", 0.8333, 0.6667, 0.1105], ["Ga", 0.8333, 0.1667, 0.1105], ["N", 0.1667, 0.6667, 0.1241], ["N", 0.3333, 1.0, 0.1241], ["N", 0.1667, 0.1667, 0.1241], ["N", 0.3333, 0.5, 0.1241], ["N", 0.5, 0.8333, 0.1241], ["N", 0.5, 0.3333, 0.1241], ["N", 0.6667, 0.6667, 0.1241], ["N", 0.8333, 1.0, 0.1241], ["N", 0.6667, 0.1667, 0.1241], ["N", 0.8333, 0.5, 0.1241], ["N", 0.0, 0.8333, 0.1241], ["N", 1.0, 0.3333, 0.1241], ["Ga", 0.1667, 0.6667, 0.1658], ["Ga", 0.3333, 1.0, 0.1658], ["Ga", 0.1667, 0.1667, 0.1658], ["Ga", 0.3333, 0.5, 0.1658], ["Ga", 0.5, 0.8333, 0.1658], ["Ga", 0.5, 0.3333, 0.1658], ["Ga", 0.6667, 0.6667, 0.1658], ["Ga", 0.8333, 1.0, 0.1658], ["Ga", 0.6667, 0.1667, 0.1658], ["Ga", 0.8333, 0.5, 0.1658], ["Ga", 0.0, 0.8333, 0.1658], ["Ga", 1.0, 0.3333, 0.1658], ["N", 0.0, 0.5, 0.1794], ["N", 0.1667, 0.8333, 0.1794], ["N", 0.0, 0.0, 0.1794], ["N", 0.1667, 0.3333, 0.1794], ["N", 0.3333, 0.6667, 0.1794], ["N", 0.3333, 0.1667, 0.1794], ["N", 0.5, 0.5, 0.1794], ["N", 0.6667, 0.8333, 0.1794], ["N", 0.5, 0.0, 0.1794], ["N", 0.6667, 0.3333, 0.1794], ["N", 0.8333, 0.6667, 0.1794], ["N", 0.8333, 0.1667, 0.1794], ["Ga", 0.0, 0.5, 0.221], ["Ga", 0.1667, 0.8333, 0.221], ["Ga", 0.0, 0.0, 0.221], ["Ga", 0.1667, 0.3333, 0.221], ["Ga", 0.3333, 0.6667, 0.221], ["Ga", 0.3333, 0.1667, 0.221], ["Ga", 0.5, 0.5, 0.221], ["Ga", 0.6667, 0.8333, 0.221], ["Ga", 0.5, 0.0, 0.221], ["Ga", 0.6667, 0.3333, 0.221], ["Ga", 0.8333, 0.6667, 0.221], ["Ga", 0.8333, 0.1667, 0.221], ["N", 0.1667, 0.6667, 0.2347], ["N", 0.3333, 1.0, 0.2347], ["N", 0.1667, 0.1667, 0.2347], ["N", 0.3333, 0.5, 0.2347], ["N", 0.5, 0.8333, 0.2347], ["N", 0.5, 0.3333, 0.2347], ["N", 0.6667, 0.6667, 0.2347], ["N", 0.8333, 1.0, 0.2347], ["N", 0.6667, 0.1667, 0.2347], ["N", 0.8333, 0.5, 0.2347], ["N", 0.0, 0.8333, 0.2347], ["N", 1.0, 0.3333, 0.2347], ["H", 0.3333, 1.0, 0.2564], ["H", 0.1667, 0.1667, 0.2564], ["H", 0.3333, 0.5, 0.2564], ["H", 0.5, 0.8333, 0.2564], ["H", 0.6667, 0.6667, 0.2564], ["H", 0.6667, 0.1667, 0.2564], ["H", 0.8333, 0.5, 0.2564], ["H", 0.0, 0.8333, 0.2564], ["H", 1.0, 0.3333, 0.2564], ["O", 0.8592, 0.68, 0.6365], ["O", 0.043, 0.4047, 0.8529], ["O", 0.6431, 0.3283, 0.9561], ["O", 0.4858, 0.7216, 0.7561], ["O", 0.5081, 0.5871, 0.6939], ["O", 0.5556, 0.051, 0.7595], ["O", 0.3224, 0.1033, 0.8573], ["O", 0.8796, 0.054, 0.8554], ["O", 0.2724, 0.1397, 0.8033], ["Y", 0.186, 0.3915, 0.881], ["Al", 0.0246, 0.3395, 0.9505], ["O", 0.0079, 0.9859, 0.6341], ["Y", 0.5067, 0.2041, 0.7823], ["O", 0.3582, 0.5851, 0.8075], ["O", 0.8041, 0.4886, 0.913], ["Al", 0.8311, 0.01, 0.9477], ["O", 0.1856, 0.8068, 0.8336], ["Al", 0.295, 0.1168, 0.8939], ["Y", 0.3331, 0.476, 0.6625], ["O", 0.2345, 0.4512, 0.7476], ["O", 0.0407, 0.5179, 0.6339], ["O", 0.8633, 0.2666, 0.6918], ["Al", 0.833, 0.9497, 0.8228], ["Y", 0.7099, 0.4039, 0.8435], ["Al", 0.182, 0.7519, 0.7507], ["O", 0.3591, 0.1736, 0.9633], ["O", 0.649, 0.8589, 0.8217], ["O", 0.255, 0.286, 0.6993], ["O", 0.4534, 0.0202, 0.8125], ["Y", 0.6313, 0.9962, 0.8805], ["O", 0.893, 0.2695, 0.749], ["Al", 0.9965, 0.2363, 0.7724], ["O", 0.679, 0.3491, 0.7477], ["Y", 0.6789, 0.6617, 0.6626], ["Y", 0.4885, 0.6136, 0.8433], ["O", 0.031, 0.3808, 0.7954], ["O", 0.9952, 0.5682, 0.6872], ["O", 0.3423, 0.4928, 0.9141], ["Y", 0.8825, 0.24, 0.8308], ["O", 0.0174, 0.3466, 0.9142], ["O", 0.413, 0.9077, 0.8681], ["O", 0.7124, 0.611, 0.856], ["Al", 0.6902, 0.5075, 0.9399], ["O", 0.1778, 0.2961, 0.6376], ["O", 0.7284, 0.2821, 0.8071], ["Y", 0.979, 0.7467, 0.8483], ["O", 0.9104, 0.093, 0.7975], ["O", 0.8361, 0.6315, 0.9612], ["O", 0.0216, 0.5851, 0.7453], ["Y", 0.8544, 0.391, 0.6574], ["O", 0.5173, 0.5071, 0.6369], ["Al", 0.9558, 0.0262, 0.8876], ["O", 0.1764, 0.7976, 0.9612], ["O", 0.9705, 0.998, 0.9611], ["Y", 0.7012, 0.0216, 0.6585], ["O", 0.1664, 0.3375, 0.9652], ["Y", 0.5134, 0.685, 0.9278], ["Y", 0.9673, 0.7149, 0.7129], ["Al", 0.734, 0.7163, 0.8858], ["O", 0.3025, 0.623, 0.8637], ["O", 0.8414, 0.2023, 0.6346], ["O", 0.0416, 0.8869, 0.6821], ["O", 0.4664, 0.0043, 0.9617], ["Y", 0.5112, 0.8874, 0.7885], ["O", 0.3609, 0.7705, 0.9202], ["Y", 0.0504, 0.4386, 0.7157], ["O", 0.0983, 0.8527, 0.7544], ["O", 0.9129, 0.8485, 0.8848], ["O", 0.1006, 0.1772, 0.7552], ["O", 0.6203, 0.9527, 0.7007], ["Al", 0.4851, 0.1577, 0.9375], ["O", 0.6554, 0.3299, 0.6351], ["Al", 0.3517, 0.2477, 0.8329], ["O", 0.4074, 0.3063, 0.7492], ["Y", 0.4477, 0.7414, 0.7124], ["O", 0.5635, 0.2306, 0.6888], ["O", 0.8621, 0.1818, 0.9612], ["O", 0.1417, 0.1427, 0.8956], ["Y", 0.156, 0.5837, 0.8241], ["O", 0.7545, 0.5967, 0.7016], ["Al", 0.3279, 0.8866, 0.9398], ["O", 0.3449, 0.6599, 0.6377], ["Al", 0.256, 0.3042, 0.7373], ["O", 0.4422, 0.2605, 0.911], ["Al", 0.329, 0.5915, 0.7711], ["O", 0.3082, 0.0006, 0.9175], ["O", 0.6712, 0.6272, 0.9175], ["Al", 0.2862, 0.749, 0.8846], ["O", 0.1605, 0.8353, 0.6348], ["Y", 0.7956, 0.2925, 0.9114], ["O", 0.9411, 0.8777, 0.8181], ["O", 0.5236, 0.0351, 0.6392], ["Al", 0.5153, 0.1851, 0.6523], ["Al", 0.3404, 0.9639, 0.8408], ["O", 0.669, 0.8649, 0.9602], ["O", 0.6869, 0.8401, 0.6386], ["Y", 0.0865, 0.0026, 0.7825], ["Y", 0.5641, 0.4028, 0.7154], ["O", 0.8296, 0.0309, 0.9109], ["O", 0.6047, 0.771, 0.8836], ["O", 0.7403, 0.2312, 0.8664], ["O", 0.2697, 0.7837, 0.7181], ["Y", 0.1694, 0.1297, 0.6646], ["O", 0.5205, 0.5033, 0.9606], ["O", 0.241, 0.5583, 0.6908], ["O", 0.3334, 0.3762, 0.8511], ["O", 0.5247, 0.3419, 0.8206], ["O", 0.1108, 0.7078, 0.8901], ["Y", 0.1904, 0.6859, 0.6619], ["Y", 0.8674, 0.4311, 0.7758], ["Y", 0.685, 0.1608, 0.723], ["O", 0.597, 0.1101, 0.9156], ["O", 0.3533, 0.163, 0.6398], ["O", 0.0067, 0.4826, 0.9618], ["Y", 0.3291, 0.327, 0.9396], ["Al", 0.0102, 0.8364, 0.6461], ["O", 0.2602, 0.7104, 0.7789], ["Y", 0.0066, 0.6461, 0.9314], ["O", 0.9189, 0.5547, 0.8231]]}, "structure_after_r2scan": {"lattice_angstrom": [[9.567, 5.524, 0.0], [-9.567, 5.524, 0.0], [0.0, 0.0, 46.999]], "sites_fractional": [["Ga", 0.0102, 0.5052, 0.5954], ["Ga", 0.1691, 0.836, 0.5953], ["Ga", 0.0001, 0.003, 0.5947], ["Ga", 0.1668, 0.3296, 0.5984], ["Ga", 0.3371, 0.6688, 0.5986], ["Ga", 0.3346, 0.1684, 0.5981], ["Ga", 0.5014, 0.5014, 0.5978], ["Ga", 0.6709, 0.8371, 0.5986], ["Ga", 0.5038, 0.0061, 0.5985], ["Ga", 0.6652, 0.3344, 0.5953], ["Ga", 0.8349, 0.6666, 0.5961], ["Ga", 0.8371, 0.1762, 0.596], ["N", 0.1747, 0.673, 0.5825], ["N", 0.3374, 0.0039, 0.584], ["N", 0.1703, 0.1669, 0.583], ["N", 0.3335, 0.5001, 0.5844], ["N", 0.5039, 0.8382, 0.5851], ["N", 0.4982, 0.3347, 0.5832], ["N", 0.6686, 0.6696, 0.5839], ["N", 0.8335, 0.0047, 0.5834], ["N", 0.6664, 0.1688, 0.5824], ["N", 0.8365, 0.5007, 0.5835], ["N", 0.0002, 0.834, 0.5823], ["N", 0.0072, 0.3368, 0.5826], ["Ga", 0.1684, 0.6676, 0.5415], ["Ga", 0.3347, 0.0012, 0.5422], ["Ga", 0.168, 0.1675, 0.5418], ["Ga", 0.3329, 0.4998, 0.5427], ["Ga", 0.5004, 0.8342, 0.5429], ["Ga", 0.4991, 0.3335, 0.5419], ["Ga", 0.6666, 0.6672, 0.5422], ["Ga", 0.8326, 0.0003, 0.5419], ["Ga", 0.6662, 0.1663, 0.5415], ["Ga", 0.8338, 0.5001, 0.5418], ["Ga", 0.9999, 0.8331, 0.5413], ["Ga", 0.0015, 0.3336, 0.5416], ["N", 0.0, 0.5, 0.5281], ["N", 0.1667, 0.8333, 0.5281], ["N", 0.0, 0.0, 0.5281], ["N", 0.1667, 0.3333, 0.5281], ["N", 0.3333, 0.6667, 0.5281], ["N", 0.3333, 0.1667, 0.5281], ["N", 0.5, 0.5, 0.5281], ["N", 0.6667, 0.8333, 0.5281], ["N", 0.5, 0.0, 0.5281], ["N", 0.6667, 0.3333, 0.5281], ["N", 0.8333, 0.6667, 0.5281], ["N", 0.8333, 0.1667, 0.5281], ["Ga", 0.0, 0.5, 0.4865], ["Ga", 0.1667, 0.8333, 0.4865], ["Ga", 0.0, 0.0, 0.4865], ["Ga", 0.1667, 0.3333, 0.4865], ["Ga", 0.3333, 0.6667, 0.4865], ["Ga", 0.3333, 0.1667, 0.4865], ["Ga", 0.5, 0.5, 0.4865], ["Ga", 0.6667, 0.8333, 0.4865], ["Ga", 0.5, 0.0, 0.4865], ["Ga", 0.6667, 0.3333, 0.4865], ["Ga", 0.8333, 0.6667, 0.4865], ["Ga", 0.8333, 0.1667, 0.4865], ["N", 0.1667, 0.6667, 0.4728], ["N", 0.3333, 1.0, 0.4728], ["N", 0.1667, 0.1667, 0.4728], ["N", 0.3333, 0.5, 0.4728], ["N", 0.5, 0.8333, 0.4728], ["N", 0.5, 0.3333, 0.4728], ["N", 0.6667, 0.6667, 0.4728], ["N", 0.8333, 1.0, 0.4728], ["N", 0.6667, 0.1667, 0.4728], ["N", 0.8333, 0.5, 0.4728], ["N", 0.0, 0.8333, 0.4728], ["N", 1.0, 0.3333, 0.4728], ["Ga", 0.1667, 0.6667, 0.4312], ["Ga", 0.3333, 1.0, 0.4312], ["Ga", 0.1667, 0.1667, 0.4312], ["Ga", 0.3333, 0.5, 0.4312], ["Ga", 0.5, 0.8333, 0.4312], ["Ga", 0.5, 0.3333, 0.4312], ["Ga", 0.6667, 0.6667, 0.4312], ["Ga", 0.8333, 1.0, 0.4312], ["Ga", 0.6667, 0.1667, 0.4312], ["Ga", 0.8333, 0.5, 0.4312], ["Ga", 0.0, 0.8333, 0.4312], ["Ga", 1.0, 0.3333, 0.4312], ["N", 0.0, 0.5, 0.4176], ["N", 0.1667, 0.8333, 0.4176], ["N", 0.0, 0.0, 0.4176], ["N", 0.1667, 0.3333, 0.4176], ["N", 0.3333, 0.6667, 0.4176], ["N", 0.3333, 0.1667, 0.4176], ["N", 0.5, 0.5, 0.4176], ["N", 0.6667, 0.8333, 0.4176], ["N", 0.5, 0.0, 0.4176], ["N", 0.6667, 0.3333, 0.4176], ["N", 0.8333, 0.6667, 0.4176], ["N", 0.8333, 0.1667, 0.4176], ["Ga", 0.0, 0.5, 0.3759], ["Ga", 0.1667, 0.8333, 0.3759], ["Ga", 0.0, 0.0, 0.3759], ["Ga", 0.1667, 0.3333, 0.3759], ["Ga", 0.3333, 0.6667, 0.3759], ["Ga", 0.3333, 0.1667, 0.3759], ["Ga", 0.5, 0.5, 0.3759], ["Ga", 0.6667, 0.8333, 0.3759], ["Ga", 0.5, 0.0, 0.3759], ["Ga", 0.6667, 0.3333, 0.3759], ["Ga", 0.8333, 0.6667, 0.3759], ["Ga", 0.8333, 0.1667, 0.3759], ["N", 0.1667, 0.6667, 0.3623], ["N", 0.3333, 1.0, 0.3623], ["N", 0.1667, 0.1667, 0.3623], ["N", 0.3333, 0.5, 0.3623], ["N", 0.5, 0.8333, 0.3623], ["N", 0.5, 0.3333, 0.3623], ["N", 0.6667, 0.6667, 0.3623], ["N", 0.8333, 1.0, 0.3623], ["N", 0.6667, 0.1667, 0.3623], ["N", 0.8333, 0.5, 0.3623], ["N", 0.0, 0.8333, 0.3623], ["N", 1.0, 0.3333, 0.3623], ["H", 0.3333, 1.0, 0.3406], ["H", 0.1667, 0.1667, 0.3406], ["H", 0.3333, 0.5, 0.3406], ["H", 0.5, 0.8333, 0.3406], ["H", 0.6667, 0.6667, 0.3406], ["H", 0.6667, 0.1667, 0.3406], ["H", 0.8333, 0.5, 0.3406], ["H", 0.0, 0.8333, 0.3406], ["H", 1.0, 0.3333, 0.3406], ["Ga", 0.9946, 0.4955, 0.0005], ["Ga", 0.167, 0.8307, 0.999], ["Ga", 0.9973, 0.998, 0.9979], ["Ga", 0.1634, 0.328, 0.0034], ["Ga", 0.3294, 0.6638, 0.008], ["Ga", 0.3332, 0.1631, 0.0008], ["Ga", 0.5052, 0.5001, 0.9996], ["Ga", 0.667, 0.8348, 0.9989], ["Ga", 0.4935, 1.0, 0.9989], ["Ga", 0.6605, 0.3314, 0.996], ["Ga", 0.8329, 0.6646, 0.9987], ["Ga", 0.8308, 0.1652, 0.0011], ["N", 0.1615, 0.6618, 0.0145], ["N", 0.3284, 0.995, 0.0146], ["N", 0.1646, 0.1614, 0.0141], ["N", 0.3356, 0.4987, 0.0139], ["N", 0.4977, 0.8334, 0.0129], ["N", 0.5008, 0.3336, 0.0139], ["N", 0.6679, 0.6694, 0.013], ["N", 0.8306, 0.9991, 0.0141], ["N", 0.6627, 0.1663, 0.0119], ["N", 0.8277, 0.4943, 0.013], ["N", 0.0001, 0.8312, 0.0122], ["N", 0.997, 0.3313, 0.0149], ["Ga", 0.1638, 0.6664, 0.0562], ["Ga", 0.3323, 0.9993, 0.0553], ["Ga", 0.1661, 0.1642, 0.0552], ["Ga", 0.3345, 0.4983, 0.0562], ["Ga", 0.5024, 0.8361, 0.0556], ["Ga", 0.501, 0.3333, 0.0549], ["Ga", 0.6676, 0.6674, 0.0546], ["Ga", 0.8338, 0.0001, 0.0551], ["Ga", 0.6661, 0.1679, 0.0542], ["Ga", 0.8312, 0.4985, 0.0545], ["Ga", 0.9999, 0.8333, 0.0542], ["Ga", 0.9988, 0.3331, 0.0559], ["N", 0.0, 0.5, 0.0689], ["N", 0.1667, 0.8333, 0.0689], ["N", 0.0, 0.0, 0.0689], ["N", 0.1667, 0.3333, 0.0689], ["N", 0.3333, 0.6667, 0.0689], ["N", 0.3333, 0.1667, 0.0689], ["N", 0.5, 0.5, 0.0689], ["N", 0.6667, 0.8333, 0.0689], ["N", 0.5, 0.0, 0.0689], ["N", 0.6667, 0.3333, 0.0689], ["N", 0.8333, 0.6667, 0.0689], ["N", 0.8333, 0.1667, 0.0689], ["Ga", 0.0, 0.5, 0.1105], ["Ga", 0.1667, 0.8333, 0.1105], ["Ga", 0.0, 0.0, 0.1105], ["Ga", 0.1667, 0.3333, 0.1105], ["Ga", 0.3333, 0.6667, 0.1105], ["Ga", 0.3333, 0.1667, 0.1105], ["Ga", 0.5, 0.5, 0.1105], ["Ga", 0.6667, 0.8333, 0.1105], ["Ga", 0.5, 0.0, 0.1105], ["Ga", 0.6667, 0.3333, 0.1105], ["Ga", 0.8333, 0.6667, 0.1105], ["Ga", 0.8333, 0.1667, 0.1105], ["N", 0.1667, 0.6667, 0.1241], ["N", 0.3333, 1.0, 0.1241], ["N", 0.1667, 0.1667, 0.1241], ["N", 0.3333, 0.5, 0.1241], ["N", 0.5, 0.8333, 0.1241], ["N", 0.5, 0.3333, 0.1241], ["N", 0.6667, 0.6667, 0.1241], ["N", 0.8333, 1.0, 0.1241], ["N", 0.6667, 0.1667, 0.1241], ["N", 0.8333, 0.5, 0.1241], ["N", 0.0, 0.8333, 0.1241], ["N", 1.0, 0.3333, 0.1241], ["Ga", 0.1667, 0.6667, 0.1658], ["Ga", 0.3333, 1.0, 0.1658], ["Ga", 0.1667, 0.1667, 0.1658], ["Ga", 0.3333, 0.5, 0.1658], ["Ga", 0.5, 0.8333, 0.1658], ["Ga", 0.5, 0.3333, 0.1658], ["Ga", 0.6667, 0.6667, 0.1658], ["Ga", 0.8333, 1.0, 0.1658], ["Ga", 0.6667, 0.1667, 0.1658], ["Ga", 0.8333, 0.5, 0.1658], ["Ga", 0.0, 0.8333, 0.1658], ["Ga", 1.0, 0.3333, 0.1658], ["N", 0.0, 0.5, 0.1794], ["N", 0.1667, 0.8333, 0.1794], ["N", 0.0, 0.0, 0.1794], ["N", 0.1667, 0.3333, 0.1794], ["N", 0.3333, 0.6667, 0.1794], ["N", 0.3333, 0.1667, 0.1794], ["N", 0.5, 0.5, 0.1794], ["N", 0.6667, 0.8333, 0.1794], ["N", 0.5, 0.0, 0.1794], ["N", 0.6667, 0.3333, 0.1794], ["N", 0.8333, 0.6667, 0.1794], ["N", 0.8333, 0.1667, 0.1794], ["Ga", 0.0, 0.5, 0.221], ["Ga", 0.1667, 0.8333, 0.221], ["Ga", 0.0, 0.0, 0.221], ["Ga", 0.1667, 0.3333, 0.221], ["Ga", 0.3333, 0.6667, 0.221], ["Ga", 0.3333, 0.1667, 0.221], ["Ga", 0.5, 0.5, 0.221], ["Ga", 0.6667, 0.8333, 0.221], ["Ga", 0.5, 0.0, 0.221], ["Ga", 0.6667, 0.3333, 0.221], ["Ga", 0.8333, 0.6667, 0.221], ["Ga", 0.8333, 0.1667, 0.221], ["N", 0.1667, 0.6667, 0.2347], ["N", 0.3333, 1.0, 0.2347], ["N", 0.1667, 0.1667, 0.2347], ["N", 0.3333, 0.5, 0.2347], ["N", 0.5, 0.8333, 0.2347], ["N", 0.5, 0.3333, 0.2347], ["N", 0.6667, 0.6667, 0.2347], ["N", 0.8333, 1.0, 0.2347], ["N", 0.6667, 0.1667, 0.2347], ["N", 0.8333, 0.5, 0.2347], ["N", 0.0, 0.8333, 0.2347], ["N", 1.0, 0.3333, 0.2347], ["H", 0.3333, 1.0, 0.2564], ["H", 0.1667, 0.1667, 0.2564], ["H", 0.3333, 0.5, 0.2564], ["H", 0.5, 0.8333, 0.2564], ["H", 0.6667, 0.6667, 0.2564], ["H", 0.6667, 0.1667, 0.2564], ["H", 0.8333, 0.5, 0.2564], ["H", 0.0, 0.8333, 0.2564], ["H", 1.0, 0.3333, 0.2564], ["O", 0.8487, 0.6833, 0.6361], ["O", 0.029, 0.4001, 0.8526], ["O", 0.6361, 0.329, 0.9556], ["O", 0.469, 0.721, 0.7558], ["O", 0.4959, 0.5938, 0.6934], ["O", 0.5375, 0.0489, 0.7586], ["O", 0.3062, 0.0968, 0.8569], ["O", 0.8637, 0.0466, 0.8541], ["O", 0.2519, 0.141, 0.8027], ["Y", 0.1742, 0.3906, 0.8809], ["Al", 0.0152, 0.333, 0.9501], ["O", 0.0044, 0.9897, 0.6336], ["Y", 0.4877, 0.2009, 0.7819], ["O", 0.3393, 0.5762, 0.8069], ["O", 0.7988, 0.4886, 0.9126], ["Al", 0.8261, 0.0048, 0.9472], ["O", 0.1645, 0.7984, 0.8339], ["Al", 0.2794, 0.111, 0.8936], ["Y", 0.322, 0.4788, 0.6624], ["O", 0.2197, 0.452, 0.7466], ["O", 0.0309, 0.5201, 0.6337], ["O", 0.8465, 0.26, 0.6908], ["Al", 0.8127, 0.9444, 0.8213], ["Y", 0.6916, 0.3945, 0.843], ["Al", 0.1645, 0.7487, 0.7508], ["O", 0.3517, 0.1741, 0.9628], ["O", 0.6296, 0.8504, 0.82], ["O", 0.2404, 0.2883, 0.6986], ["O", 0.4249, 0.0125, 0.8107], ["Y", 0.6154, 0.9902, 0.8817], ["O", 0.8754, 0.2687, 0.7481], ["Al", 0.9762, 0.2326, 0.7717], ["O", 0.6617, 0.3474, 0.7474], ["Y", 0.6686, 0.6666, 0.6628], ["Y", 0.4744, 0.608, 0.8421], ["O", 0.0131, 0.3763, 0.7948], ["O", 0.98, 0.5669, 0.687], ["O", 0.3286, 0.4948, 0.9149], ["Y", 0.8673, 0.2357, 0.8306], ["O", 0.0041, 0.3349, 0.9138], ["O", 0.4023, 0.903, 0.8661], ["O", 0.6985, 0.6051, 0.854], ["Al", 0.6848, 0.5073, 0.9394], ["O", 0.173, 0.2972, 0.637], ["O", 0.7099, 0.274, 0.8067], ["Y", 0.9533, 0.7415, 0.8441], ["O", 0.8876, 0.0878, 0.7961], ["O", 0.8281, 0.6323, 0.9607], ["O", 0.0036, 0.583, 0.7451], ["Y", 0.8446, 0.392, 0.6571], ["O", 0.5089, 0.5121, 0.6367], ["Al", 0.9411, 0.0187, 0.8862], ["O", 0.1768, 0.7916, 0.961], ["O", 0.9665, 0.9931, 0.9603], ["Y", 0.699, 0.0292, 0.6595], ["O", 0.1581, 0.333, 0.9647], ["Y", 0.5092, 0.6833, 0.9276], ["Y", 0.9538, 0.7149, 0.7129], ["Al", 0.7203, 0.7085, 0.8843], ["O", 0.2923, 0.6181, 0.8628], ["O", 0.8342, 0.206, 0.6338], ["O", 0.0286, 0.8856, 0.6818], ["O", 0.4604, 0.0052, 0.9612], ["Y", 0.4943, 0.8869, 0.788], ["O", 0.3773, 0.7854, 0.9184], ["Y", 0.0344, 0.4372, 0.7155], ["O", 0.0833, 0.8524, 0.7538], ["O", 0.8989, 0.8412, 0.8821], ["O", 0.0816, 0.1768, 0.7538], ["O", 0.6027, 0.9541, 0.7003], ["Al", 0.4743, 0.1571, 0.9371], ["O", 0.648, 0.332, 0.6345], ["Al", 0.334, 0.242, 0.833], ["O", 0.39, 0.3043, 0.7483], ["Y", 0.4319, 0.7432, 0.7123], ["O", 0.5515, 0.2338, 0.6883], ["O", 0.8557, 0.1747, 0.961], ["O", 0.1256, 0.1342, 0.894], ["Y", 0.1409, 0.5787, 0.8241], ["O", 0.741, 0.5979, 0.7013], ["Al", 0.3249, 0.8858, 0.9388], ["O", 0.3335, 0.6624, 0.6377], ["Al", 0.2399, 0.3047, 0.7367], ["O", 0.428, 0.2568, 0.91], ["Al", 0.3128, 0.5893, 0.7708], ["O", 0.2981, 0.998, 0.9174], ["O", 0.6589, 0.6175, 0.9157], ["Al", 0.2851, 0.7459, 0.8845], ["O", 0.1503, 0.8352, 0.6345], ["Y", 0.7868, 0.2918, 0.9105], ["O", 0.9184, 0.8711, 0.8146], ["O", 0.5209, 0.0402, 0.6388], ["Al", 0.5082, 0.1878, 0.6519], ["Al", 0.3207, 0.9559, 0.8404], ["O", 0.6651, 0.8601, 0.96], ["O", 0.6828, 0.8478, 0.6384], ["Y", 0.07, 0.0037, 0.7809], ["Y", 0.5515, 0.4044, 0.7156], ["O", 0.8168, 0.0204, 0.9103], ["O", 0.5928, 0.764, 0.8824], ["O", 0.7255, 0.2251, 0.866], ["O", 0.2484, 0.779, 0.7176], ["Y", 0.1643, 0.1318, 0.6642], ["O", 0.5153, 0.5045, 0.9601], ["O", 0.2249, 0.5562, 0.6904], ["O", 0.3189, 0.372, 0.8511], ["O", 0.5066, 0.3352, 0.8204], ["O", 0.1137, 0.6996, 0.893], ["Y", 0.1778, 0.6867, 0.6624], ["Y", 0.85, 0.4284, 0.776], ["Y", 0.6679, 0.1612, 0.7228], ["O", 0.5867, 0.1123, 0.9152], ["O", 0.347, 0.1643, 0.6389], ["O", 0.9976, 0.4763, 0.9614], ["Y", 0.3244, 0.33, 0.9392], ["Al", 0.0006, 0.8379, 0.6459], ["O", 0.243, 0.7069, 0.7786], ["Y", 0.0008, 0.6442, 0.9316], ["O", 0.8991, 0.5465, 0.8214]]}, "definitions": "The barrier for holes is the channel's valence edge less the insulator's, and that for electrons is the insulator's conduction edge less the channel's. By our own rule, the glass's valence edge passes over one filled level for every 20 anions, which in oxides usually puts it 0.2 to 0.7 eV under the highest, and with nitrogen can put it further. Its conduction edge passes over up to as many empty levels that are spread over fewer than ten atoms.", "run_times": ["r²SCAN and HSE06 on the channel's crystal (4 atoms): 11 s on 16 vCPUs (Intel Xeon).", "melt, quench and vibrations of the glass with PET-MAD, 6 runs (105 atoms): 1,989 to 2,184 s each on 4 vCPUs (AMD EPYC).", "r²SCAN relaxation of the glass in the DFT code, 6 runs (105 atoms): 94 to 702 s each on 16 vCPUs (AMD EPYC, Intel Xeon).", "levels of the glass in the DFT code, once with HSE06 and twice with dielectric-dependent PBE0, 6 runs (105 atoms): 182 to 399 s each on 16 vCPUs (AMD EPYC, Intel Xeon).", "melt and quench of the insulator on the channel with PET-MAD, 10 runs (287 atoms): 1,051 to 1,559 s each on 16 vCPUs (AMD EPYC).", "r²SCAN relaxation of the stack in the DFT code, 10 runs (377 atoms): 304 to 1,069 s each on 16 vCPUs (AMD EPYC, Intel Xeon)."]}